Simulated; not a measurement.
{"series": "Core levels of the products of the adsorption of the monoaminosilanes on bare monoclinic HfO₂(-111)", "what_changes": "the amino group", "about": "These values are gathered from the members' own records, and the series may have further members that aren't given here. A pair of members is compared in the methods that have both. The methods disagree on it if two put it in opposite orders, each by more than any stated margin, and it's otherwise too close to tell if one is within that margin. Signs are counted likewise. A percentage is null where the mean size is within the margin. Agreement between methods doesn't show that they're right.", "quantities": [{"quantity": "Si 2p3/2 binding energy from the clean face's vacuum level, in eV", "methods_and_checks": ["Plane-wave PAW DFT in VASP 6.6.1, as the difference of total energies with and without a core hole, corrected on a surface for the hole's periodic images. Each functional takes the same structure, which r²SCAN+rVV10 in our DFT code relaxed, mostly from a learned potential's proposal. Each element's binding energies are tied to one measured line, so the functionals' agreement on their size shows little, and it's their changes between members that test them. The runs have a frozen core, and on our test molecules r²SCAN's 2p shifts of Al, Si, P and S were on average 6 to 7% larger than all-electron PySCF's, by up to 0.6 eV, and some metals' were off by as large a share or more. A small shift whose initial- and final-state parts nearly cancel can be off by a larger one. A member with unlike atoms of an element gives the sort that its note names. Unless the quantity names an element, that atom can be of another element from one member to the next, as the one that binds comes first. Outside metals each face has its own zero, its vacuum level, so a change of binding energy between faces includes that of their potentials, and spectra wouldn't show it as it stands. Members can differ in their site and coverage, and their own records have the known errors."], "members": [{"member": "SiH3(NiPr2)", "note": "2p3/2 of Si in C6H16NSi, bonded to 2 H and N, and to O of the surface; its sort is unchecked against measurements", "r²SCAN": 106.64, "HSE06": 106.7, "PBEsol": 106.51}, {"member": "SiH3(NSi2H6)", "note": "2p3/2 of Si in SiH3, bonded to 3 H, and to O of the surface; its sort is unchecked against measurements", "r²SCAN": 106.66, "HSE06": 106.71, "PBEsol": 106.55}], "agreement": {"margin": 0.1, "all methods": {"on_each_member's_sign": {"agree": 2, "disagree": 0}, "on_each_pair's_order": {"agree": 0, "disagree": 0, "too_close_to_tell": 1}}, "HSE06 against r²SCAN": {"on_each_member's_sign": {"agree": 2, "disagree": 0}, "on_each_pair's_order": {"agree": 0, "disagree": 0, "too_close_to_tell": 1}, "mean_difference": 0.055, "mean_absolute_difference_as_percent_of_the_mean_size": 0.1, "mean_absolute_difference_in_changes_between_members_as_percent_of_their_mean_size": null}, "PBEsol against r²SCAN": {"on_each_member's_sign": {"agree": 2, "disagree": 0}, "on_each_pair's_order": {"agree": 0, "disagree": 0, "too_close_to_tell": 1}, "mean_difference": -0.12, "mean_absolute_difference_as_percent_of_the_mean_size": 0.1, "mean_absolute_difference_in_changes_between_members_as_percent_of_their_mean_size": null}}}, {"quantity": "shift of the named atom's line from the free molecule's, in eV", "methods_and_checks": ["Plane-wave PAW DFT in VASP 6.6.1, as the difference of total energies with and without a core hole, corrected on a surface for the hole's periodic images. Each functional takes the same structure, which r²SCAN+rVV10 in our DFT code relaxed, mostly from a learned potential's proposal. Each element's binding energies are tied to one measured line, so the functionals' agreement on their size shows little, and it's their changes between members that test them. The runs have a frozen core, and on our test molecules r²SCAN's 2p shifts of Al, Si, P and S were on average 6 to 7% larger than all-electron PySCF's, by up to 0.6 eV, and some metals' were off by as large a share or more. A small shift whose initial- and final-state parts nearly cancel can be off by a larger one. A member with unlike atoms of an element gives the sort that its note names. Unless the quantity names an element, that atom can be of another element from one member to the next, as the one that binds comes first. Outside metals each face has its own zero, its vacuum level, so a change of binding energy between faces includes that of their potentials, and spectra wouldn't show it as it stands. Members can differ in their site and coverage, and their own records have the known errors."], "members": [{"member": "SiH3(NiPr2)", "note": "2p3/2 of Si in C6H16NSi, bonded to 2 H and N, and to O of the surface; counted from free SiH3(NiPr2)'s Si bonded to 3 H and N; its sort is unchecked against measurements", "r²SCAN": 0.23, "HSE06": 0.26, "PBEsol": 0.13}, {"member": "SiH3(NSi2H6)", "note": "2p3/2 of Si in SiH3, bonded to 3 H, and to O of the surface; counted from free SiH3(NSi2H6)'s Si bonded to 3 H and N; its sort is unchecked against measurements", "r²SCAN": -0.5, "HSE06": -0.45, "PBEsol": -0.55}], "agreement": {"margin": 0.1, "all methods": {"on_each_member's_sign": {"agree": 2, "disagree": 0}, "on_each_pair's_order": {"agree": 1, "disagree": 0}}, "HSE06 against r²SCAN": {"on_each_member's_sign": {"agree": 2, "disagree": 0}, "on_each_pair's_order": {"agree": 1, "disagree": 0}, "mean_difference": 0.04, "mean_absolute_difference_as_percent_of_the_mean_size": 11.0, "mean_absolute_difference_in_changes_between_members_as_percent_of_their_mean_size": 2.7}, "PBEsol against r²SCAN": {"on_each_member's_sign": {"agree": 2, "disagree": 0}, "on_each_pair's_order": {"agree": 1, "disagree": 0}, "mean_difference": -0.075, "mean_absolute_difference_as_percent_of_the_mean_size": 20.5, "mean_absolute_difference_in_changes_between_members_as_percent_of_their_mean_size": 6.8}}}, {"quantity": "N 1s binding energy from the clean face's vacuum level, in eV", "methods_and_checks": ["Plane-wave PAW DFT in VASP 6.6.1, as the difference of total energies with and without a core hole, corrected on a surface for the hole's periodic images. Each functional takes the same structure, which r²SCAN+rVV10 in our DFT code relaxed, mostly from a learned potential's proposal. Each element's binding energies are tied to one measured line, so the functionals' agreement on their size shows little, and it's their changes between members that test them. The runs have a frozen core, and on our test molecules r²SCAN's 2p shifts of Al, Si, P and S were on average 6 to 7% larger than all-electron PySCF's, by up to 0.6 eV, and some metals' were off by as large a share or more. A small shift whose initial- and final-state parts nearly cancel can be off by a larger one. A member with unlike atoms of an element gives the sort that its note names. Unless the quantity names an element, that atom can be of another element from one member to the next, as the one that binds comes first. Outside metals each face has its own zero, its vacuum level, so a change of binding energy between faces includes that of their potentials, and spectra wouldn't show it as it stands. Members can differ in their site and coverage, and their own records have the known errors."], "members": [{"member": "SiH3(NiPr2)", "note": "1s of N in C6H16NSi, bonded to 2 C and Si; its sort is unchecked against measurements", "r²SCAN": 403.6, "HSE06": 403.65, "PBEsol": 403.73}, {"member": "SiH3(NSi2H6)", "note": "1s of N in H6NSi2, bonded to 2 Si, and to Hf of the surface; its sort is unchecked against measurements", "r²SCAN": 401.91, "HSE06": 401.96, "PBEsol": 402.08}], "agreement": {"margin": 0.1, "all methods": {"on_each_member's_sign": {"agree": 2, "disagree": 0}, "on_each_pair's_order": {"agree": 1, "disagree": 0}}, "HSE06 against r²SCAN": {"on_each_member's_sign": {"agree": 2, "disagree": 0}, "on_each_pair's_order": {"agree": 1, "disagree": 0}, "mean_difference": 0.05, "mean_absolute_difference_as_percent_of_the_mean_size": 0.0, "mean_absolute_difference_in_changes_between_members_as_percent_of_their_mean_size": 0.0}, "PBEsol against r²SCAN": {"on_each_member's_sign": {"agree": 2, "disagree": 0}, "on_each_pair's_order": {"agree": 1, "disagree": 0}, "mean_difference": 0.15, "mean_absolute_difference_as_percent_of_the_mean_size": 0.0, "mean_absolute_difference_in_changes_between_members_as_percent_of_their_mean_size": 2.4}}}, {"quantity": "shift from the substrate's own line, of a surface atom that the species has changed, in eV", "methods_and_checks": ["Plane-wave PAW DFT in VASP 6.6.1, as the difference of total energies with and without a core hole, corrected on a surface for the hole's periodic images. Each functional takes the same structure, which r²SCAN+rVV10 in our DFT code relaxed, mostly from a learned potential's proposal. Each element's binding energies are tied to one measured line, so the functionals' agreement on their size shows little, and it's their changes between members that test them. The runs have a frozen core, and on our test molecules r²SCAN's 2p shifts of Al, Si, P and S were on average 6 to 7% larger than all-electron PySCF's, by up to 0.6 eV, and some metals' were off by as large a share or more. A small shift whose initial- and final-state parts nearly cancel can be off by a larger one. A member with unlike atoms of an element gives the sort that its note names. Unless the quantity names an element, that atom can be of another element from one member to the next, as the one that binds comes first. Outside metals each face has its own zero, its vacuum level, so a change of binding energy between faces includes that of their potentials, and spectra wouldn't show it as it stands. Members can differ in their site and coverage, and their own records have the known errors."], "members": [{"member": "SiH3(NiPr2)", "note": "1s of surface O bonded to 2 Hf, and to Si of the species; its sort is unchecked against measurements", "r²SCAN": 1.03, "HSE06": 1.01, "PBEsol": 0.91}, {"member": "SiH3(NSi2H6)", "note": "4f7/2 of surface Hf bonded to 6 O, and to N of the species; its sort is unchecked against measurements", "r²SCAN": -0.24, "HSE06": -0.25, "PBEsol": -0.24}], "agreement": {"margin": 0.1, "all methods": {"on_each_member's_sign": {"agree": 2, "disagree": 0}, "on_each_pair's_order": {"agree": 1, "disagree": 0}}, "HSE06 against r²SCAN": {"on_each_member's_sign": {"agree": 2, "disagree": 0}, "on_each_pair's_order": {"agree": 1, "disagree": 0}, "mean_difference": -0.015, "mean_absolute_difference_as_percent_of_the_mean_size": 2.4, "mean_absolute_difference_in_changes_between_members_as_percent_of_their_mean_size": 0.8}, "PBEsol against r²SCAN": {"on_each_member's_sign": {"agree": 2, "disagree": 0}, "on_each_pair's_order": {"agree": 1, "disagree": 0}, "mean_difference": -0.06, "mean_absolute_difference_as_percent_of_the_mean_size": 9.4, "mean_absolute_difference_in_changes_between_members_as_percent_of_their_mean_size": 9.4}}}]}